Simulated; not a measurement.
{"formula": "Dy(H2PO2)3", "space_group": "C2/m", "property": "lattice thermal conductivity", "of": {"temperature_K": 300}, "method": {"name": "harmonic phonons by finite displacements in r²SCAN+rVV10", "program": "Our DFT code for the forces and phonopy 4.13 for the interpolation, with our own scripts for the force constants and sums", "known_error": "In our tests of r²SCAN, 11 of 136 crystals with a measured structure had an imaginary mode, and in 7 crystals whose lowest mode was at 20i to 73i cm⁻¹, VASP's lay within 9 cm⁻¹ of it."}, "notes": ["Wavevectors q are in the reciprocal axes of the conventional cell.", "Our tests of these vibrations against measurement had no crystal with a partly filled 4f shell in the core.", "The remaining notes are on the crystal's structure and ground state.", "Dy is calculated as trivalent, with its 4f electrons held in the core, so their moment and levels are left out. Its PAW file is pslibrary's, regenerated with an added f projector that was set by agreement with VASP.", "The gap in r²SCAN+rVV10 is usually too narrow, but the 4f levels that are left out, above all Pr's and Tb's, can really lie inside a wide gap, and make the real one narrower still."], "caution": "Some of these results are doubtful; see the notes after them.", "structure": {"cell": {"a": 13.755, "b": 5.733, "c": 11.86, "beta": 121.88}, "sites": [["Dy", "2a", 0, 0, 0], ["Dy", "2c", 0, 0, 0.5], ["H", "4i", 0.2029, 0, 0.3887], ["H", "4i", 0.2829, 0, 0.2664], ["H", "4i", 0.3238, 0, 0.6464], ["H", "4i", 0.5152, 0, 0.7668], ["H", "8j", 0.2384, 0.1941, 0.8739], ["P", "4i", 0.1694, 0, 0.8566], ["P", "4i", 0.3093, 0, 0.3985], ["P", "4i", 0.4178, 0, 0.7779], ["O", "4i", 0.0657, 0, 0.7168], ["O", "4i", 0.1459, 0, 0.9679], ["O", "8j", 0.0847, 0.2762, 0.1562], ["O", "8j", 0.1287, 0.2755, 0.5353]], "relaxed_in": "r²SCAN+rVV10", "starting_structure": "a calculated one from the Materials Project"}, "values": {"conductivity_W_per_m_K": null}, "ground_state": {"method": "r²SCAN+rVV10", "program": "our DFT code", "energy_above_hull_meV_per_atom": 75, "magnetic_order_without_4f_moments": "none"}, "notes_on_the_results": {"notes": ["No conductivity was calculated, since the Boltzmann equation needs every phonon to be real.", "There are imaginary modes at 6 of the 6 wavevectors that were calculated. The lowest calculated mode is 86i cm⁻¹ at q = (0, 0, 1/2). It has 47% of its kinetic energy on O, 27% on P and 26% on H. H moves furthest. So the crystal would distort at 0 K, unless zero-point motion prevents it. Heat can make such a structure stable, which harmonic phonons can't show."]}, "run_times": {"this_property": ["Our DFT code, r²SCAN+rVV10 single point (32 atoms, 24 k-points): 17 s on 4 vCPUs (AMD EPYC).", "Our DFT code, r²SCAN+rVV10 single point, 251 runs: from 7 s (32 atoms, 24 k-points) to 24 s (64 atoms, 12 k-points) on 16 vCPUs (AMD EPYC), summing to 65 min.", "Our DFT code, r²SCAN DFPT permittivity and Born charges with their ground state (32 atoms, 24 k-points): 1.7 min on 16 vCPUs (AMD EPYC).", "phonopy, phonon spectrum and thermal properties from given force constants (32 atoms): 18 s on 4 vCPUs (AMD EPYC).", "phonopy, phonon density of states from given force constants (32 atoms): 7 s on 4 vCPUs (AMD EPYC).", "Together these used 18 vCPU-hours."]}}